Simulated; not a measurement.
{"formula": "Ge3SeS2", "space_group": "P2_1/m", "property": "point defect", "of": {"defect": "interstitial Se"}, "method": {"name": "HSE06 supercell at one k-point, with the atoms held where r²SCAN+rVV10 left them after a search in PBEsol, and corrected for its size", "program": "VASP 6.6.1, with our DFT code for the band gap and the permittivities, and pydefect 0.10.1 for the correction"}, "notes": ["Charges from 0 to −2 were calculated, in a supercell of 72 atoms whose images lie 11.6 Å apart. There, at one mean-value k-point, away from Γ, VASP relaxed 25 defect structures with PBEsol, and then, with r²SCAN+rVV10, the best at each charge that the defect held. A relaxation stops, often at its first step in the second functional, once it is predicted to gain under 4 meV more in the first or 8 meV in the second, and that gain is counted. One that runs out of steps may have up to 50 meV left. The size correction (after Kumagai and Oba) uses a static permittivity of 18 to 32 by axis.", "Only its likeliest places were calculated, so a lower one may have been missed. Only the nearest neighbours are listed, so longer bonds may be left out."], "caution": "The crystal's structure or ground state is in some doubt; see the notes after the results.", "values": {"host_band_gap_eV": 0.9, "stable_charges": [0, -2], "further_charges_may_be_stable": true, "transition_levels": [{"charges": "0/-2", "above_valence_band_eV": 0.82, "below_conduction_band_eV": 0.08}]}, "structure": {"cell": {"a": 5.785, "b": 3.664, "c": 12.435, "beta": 98.87}, "sites": [["Ge", "2e", 0.1215, 0.25, 0.1519], ["Ge", "2e", 0.255, 0.25, 0.4931], ["Ge", "2e", 0.3393, 0.25, 0.8312], ["Se", "2e", 0.5227, 0.25, 0.2841], ["S", "2e", 0.7333, 0.25, 0.9491], ["S", "2e", 0.9478, 0.25, 0.6117]], "relaxed_in": "r²SCAN+rVV10", "starting_structure": "a calculated one from the Alexandria database"}, "ground_state": {"method": "r²SCAN+rVV10", "program": "our DFT code", "energy_above_hull_meV_per_atom": 64, "magnetic_order": "none"}, "notes_on_the_results": {"notes": ["VASP then ran HSE06 on five of the defect's structures and on the perfect cell, with the atoms held. Those are the states that were stable in r²SCAN or might become so, and the hybrid hasn't tested any other charge. The valence-band top is the perfect cell's highest level, moved by r²SCAN's step from its k-point to the true top, and the gap of 0.9 eV is HSE06's by our DFT code.", "As the Fermi level rises through the gap, the defect's charge goes from 0 to −2. (0/−2) lies 0.82 eV above the valence-band top and 0.08 eV below the conduction-band bottom. It takes more than one electron at once, and there the charge −1 lies at most 0.08 eV higher (which is what a free electron adds to the charge of 0), so the size of any negative U isn't known. No positive state was found to be stable in the gap.", "Counting from the valence-band top, the study from r²SCAN+rVV10's energies, in the same gap, has (0/−2) at 0.74 eV.", "At a charge of −2, it has 3 Ge at 2.55 to 2.58 Å, and one S atom has moved 3.5 Å away from it. At a charge of 0, it has 4 Ge at 2.53 to 3.08 Å, and one S atom has moved 3.9 Å away from it.", "No run was made at a positive charge, since the search stops where PBEsol shows no level of the defect's own for more holes, so such a state isn't ruled out. That near the conduction-band bottom, and at so high a charge, (0/−2) may not lie in the gap at all, given the error of the correction for the cell's size. At charges of 0 and −2, nine of the structures began with this Se exchanged with a nearby S. Low-lying results were relaxed at neighbouring charges too. The promising ones were relaxed with r²SCAN+rVV10 too, and were to count only where they lay over 0.05 eV below the best other structure. In VASP's runs with r²SCAN+rVV10, those led to a lower structure than the rest of the search did, by 0.24 eV at 0 and 0.32 eV at −2. At 0 and −2 the hybrid was run both on the best of those structures and on the best other one, and took the lower by its own energies. At 0 and −2 this Se has taken the place of one S, and lies 0.08 to 0.12 Å from that site. So the defect is there really Se on S's site, with an interstitial S 3.42 to 3.78 Å away. At 0 that S has 1 S at 2.04 Å and 1 Ge at 2.38 Å. No barrier between the forms was calculated, so a higher one may persist, with other levels. The distortions that might trap a carrier at −2 were sought only on the Se and the atoms nearest it, which needn't include the displaced S. Once this Se has the site of one S, and that atom lies about 3.9 Å away or more, the two are taken as separate defects, and aren't counted here. Those may together cost less.", "The remaining notes are on the crystal's structure and ground state.", "At its size, the gap in r²SCAN+rVV10 is typically 20 to 40% too narrow, by our tests, and can be under half the real one."], "on_the_method": {"known_error": "This sort of defect wasn't checked systematically, but donors' levels deeper than 0.1 eV were 0.3 eV from measured ones on average, and anion vacancies' 0.5 eV."}}, "run_times": {"this_property": ["Our DFT code, r²SCAN single point, 2 runs (12 atoms): 9 s (40 k-points) and 20 s (144 k-points) on 4 vCPUs (AMD EPYC).", "Our DFT code, r²SCAN single point with band energies (12 atoms, 100 k-points, bands at 148 k-points): 15 s on 16 vCPUs (AMD EPYC).", "Our DFT code, r²SCAN single point with band energies, 2 runs (12 atoms, 100 k-points): 17 s (bands at 22 k-points) and 17 s (bands at 30 k-points) on 4 vCPUs (AMD EPYC).", "Our DFT code, HSE06 single point with band energies (12 atoms, 70 k-points, bands at 6 k-points): 3.4 min on 16 vCPUs (AMD EPYC).", "Our DFT code, r²SCAN single point with band energies (12 atoms, 70 k-points, bands at 4 k-points): 19 s on 4 vCPUs (AMD EPYC).", "Our DFT code, r²SCAN DFPT Γ-point phonons, permittivity and Born charges with their ground state (12 atoms, 100 k-points, further k-points of its own for the field's response): 1.7 min on 16 vCPUs (AMD EPYC).", "pydefect, finite-size charge corrections, 18 runs: 2 to 5 s each on 4 vCPUs, summing to 55 s.", "Its runs, timed or not, include those on the perfect crystal, and the semilocal search for the defect's structures."]}}